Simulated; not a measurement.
{"film": "amorphous Ga–Zn oxide (Ga:Zn = 1:5)", "defect": "an oxygen vacancy", "method": "Plane-wave PAW DFT in VASP 6.6.1, with the potentials In_d, Ga_d_GW, Zn, O and H, at 450 eV, in a periodic amorphous cell of about 72 metal atoms, made self-consistent at the one k-point (¼, ¼, ¼). Each run begins with a rough one in PBEsol, which in a charged cell gives a BRMIX warning, as it starts from neutral atoms. Every run is a single point at a structure that r²SCAN relaxed in our DFT code, in a cell that a learned potential had quenched. A defect's structure is a minimum from a search about one site. It needn't be the lowest there, nor its charge the stable one. The cell has one defect for about 100 O, and a uniform background cancels any charge. Its O are matched to the perfect film's by the least movement, which also names any vacant site, and a distance from the defect is from the nearest of that site and its H. The O K edge is the absorption of X-rays by one O's 1s electron, in the dipole approximation, as the mean of three polarisations. The cell is made self-consistent, without spin, with a whole 1s electron or half of one taken from that O and from the cell, in the meta-GGA r²SCAN or LAK. With that density held, the empty levels are found at four special k-points. A line's energy is its level, plus the cost in total energy of the whole hole in the same functional, plus one constant for each method, which puts crystalline ZnO's highest peak at 537.6 eV, the median of seven published spectra, which span 1.1 eV. Lines are Gaussians, 1 eV wide at half height, and there are no vibrations or excitations of a second electron. Everything is for 528 to 548 eV. The edge is where the cross-section first reaches 0.25 Mb, the mean energy is weighted by it, and a peak is a maximum that stands out by 3% of the highest. An initial-state shift is the depth of r²SCAN's 1s level with no hole, less the mean in the perfect cell. For that, the levels of the half of the atoms that lie furthest from the defect are aligned with the perfect cell's. The O is the hydroxyl's, or at a vacancy the one within 4 Å whose level the vacancy changes most, up or down. It's compared with the O at the same site of the perfect film. A film's spectrum would be the mean over all its O. In, Ga and Zn count as bonded to O within 2.65, 2.35 and 2.5 Å, and to H within 2.45, 2.2 and 2.25, and H to O within 1.3.", "film's_making": "The film is modelled by 7 cubic, periodic and stoichiometric cells of 150 atoms, with no surface and no hydrogen of their own. A learned potential cooled each from a melt, at 30 K/ps from 1,900 to 700 K, at no pressure. Most compositions were cooled more slowly, but those like this one then tend to crystallise. 1 more of this film's cells was dropped for beginning to crystallise. r²SCAN relaxed the cells to zero pressure, though a cube keeps a shear stress of about 1 GPa, and aged them: it put a vacancy (neutral, and +2) or a proton at each O, or a hydride beside each metal atom, relaxed, undid that and relaxed again, and kept any form that was over 0.04 eV lower with no O–O or metal–metal bond. A wider search can still find lower ones. A sputtered or ALD film isn't made so, and its structure may differ.", "known_errors": "At three sites in r²SCAN with a whole hole, a 3×3×3 mesh in place of the four k-points changed the cross-section by 1% on average, and moved the edge and peaks by at most 0.1 eV, though a faint peak can come or go. No larger cell was tried, and no second code has repeated a spectrum.", "lab_check": "Six measured peaks of crystalline β-Ga₂O₃, In₂O₃ and Mg(OH)₂ were compared with our nearest ones. On the scale that we had fixed beforehand, from the highest peaks of ZnO and MgO, r²SCAN's with a whole hole were 1.0 eV off on average, or 30% of the peaks' spacing, which misses our bar of 15%. That matched different peaks of MgO, so after seeing the spectra we set the scale here on ZnO alone. On it the miss is 0.5 eV (15%) with a whole hole in either functional, which is no fresh test. Half a hole does as well on the oxides, but gives no separate first peak in the hydroxide. The heights weren't checked, and we found no measured spectrum of a film like these or of a defect.", "series": "O K edges: oxygen vacancies in amorphous Ga–Zn oxide (Ga:Zn = 1:5)", "cell": {"name": "cell 6, site 113", "atoms_with_no_defect": "Ga12 Zn60 O78", "side_Å": 12.24, "film's_density_g/cm³": 5.27}, "charge": "0", "metals_about_the_vacant_site_in_the_perfect_film": "GaZn3", "atoms_within_4_Å_of_the_defect_or_described_below,_by_their_numbers_in_this_cell,_xyz_in_Å": "the vacant site: 0.00 0.00 0.00; Ga 0: -0.28 1.52 -0.02; Zn 52: 0.81 -0.17 1.35; O 110: 0.77 -2.12 0.84; O 79: -2.12 1.17 0.08; O 137: 0.16 1.89 -1.81; Zn 53: -2.62 -0.52 -0.56; Zn 58: 1.63 -2.13 -0.87; O 94: -0.33 0.04 3.07; Zn 35: 1.30 0.69 -2.75; O 97: 2.42 -0.66 -1.88; Zn 64: -0.98 -2.60 1.48; O 74: -2.62 -1.46 1.22; O 93: 2.77 -0.65 1.57; Zn 27: 3.33 0.06 -0.18; O 102: -2.16 -1.88 -1.80; O 115: -0.06 3.36 0.57; Zn 45: -2.31 -0.16 2.67; Zn 33: 1.81 2.95 1.21; O 117: 0.19 -3.20 -1.92; Ga 11: -0.82 -2.06 -3.08; O 119: -0.01 -0.55 -3.83; O 108: 3.44 1.88 0.61; O 123: 1.78 2.03 2.93", "about_this_form": ["In r²SCAN this form's highest filled level lies 0.3 to 0.7 eV under the conduction edge. "], "O": "atom 79", "is": "the most changed O within 4 Å", "neighbours_(and_how_many_O_each_metal_has)": "Zn at 1.87 Å (4 O), Ga at 1.87 Å (3 O), Zn at 1.91 Å (4 O)", "from_the_defect_Å": 2.42, "in_the_perfect_film": "Ga at 1.87 Å (4 O), Zn at 1.96 Å (4 O), Zn at 1.99 Å (4 O), Ga at 2.21 Å (5 O)", "moved_from_there_Å": 0.68, "initial-state_shift_in_r²SCAN_eV": -0.28, "of_which_the_change_from_the_perfect_film_eV": -0.56, "absorption_in_the_perfect_film": {"cross-section_in_Mb_at_every_0.5_eV_from_528_eV": {"r²SCAN, whole hole": "0.00 0.00 0.00 0.00 0.00 0.00 0.02 0.06 0.14 0.28 0.48 0.70 0.87 0.97 1.04 1.09 1.08 1.00 0.93 0.88 0.76 0.64 0.64 0.62 0.59 0.61 0.61 0.51 0.41 0.36 0.31 0.29 0.28 0.30 0.32 0.32 0.37 0.38 0.36 0.34 0.35", "r²SCAN, half a hole": "0.00 0.00 0.00 0.00 0.00 0.01 0.04 0.09 0.19 0.31 0.45 0.58 0.72 0.84 0.97 1.11 1.17 1.16 1.18 1.11 0.92 0.86 0.85 0.78 0.81 0.89 0.79 0.64 0.54 0.46 0.40 0.36 0.37 0.38 0.38 0.41 0.42 0.40 0.38 0.39 0.40", "LAK, whole hole": "0.00 0.00 0.00 0.00 0.00 0.00 0.02 0.07 0.16 0.30 0.50 0.72 0.87 0.96 1.02 1.08 1.05 0.95 0.88 0.82 0.71 0.61 0.61 0.59 0.56 0.58 0.59 0.50 0.40 0.35 0.30 0.28 0.27 0.29 0.31 0.32 0.36 0.38 0.36 0.33 0.34"}, "peaks_in_eV_(and_Mb)": {"r²SCAN, whole hole": "535.7 (1.10), 540.7 (0.62), 546.4 (0.38)", "r²SCAN, half a hole": "537.0 (1.18), 540.5 (0.89), 545.9 (0.42)", "LAK, whole hole": "535.6 (1.08), 540.8 (0.60), 546.4 (0.38)"}, "edge_eV": {"r²SCAN, whole hole": 532.41, "r²SCAN, half a hole": 532.27, "LAK, whole hole": 532.33}, "mean_energy_eV": {"r²SCAN, whole hole": 538.6, "r²SCAN, half a hole": 538.91, "LAK, whole hole": 538.55}}, "absorption_with_the_defect": {"cross-section_in_Mb_at_every_0.5_eV_from_528_eV": {"r²SCAN, whole hole": "0.00 0.00 0.00 0.00 0.00 0.02 0.07 0.16 0.27 0.40 0.59 0.75 0.77 0.77 0.77 0.84 0.96 0.98 0.85 0.72 0.71 0.70 0.60 0.54 0.55 0.50 0.40 0.38 0.39 0.38 0.36 0.37 0.40 0.45 0.52 0.58 0.55 0.45 0.39 0.38 0.37", "r²SCAN, half a hole": "0.00 0.00 0.00 0.01 0.03 0.07 0.13 0.22 0.31 0.45 0.61 0.69 0.71 0.69 0.73 0.90 1.10 1.11 0.92 0.87 0.91 0.86 0.76 0.77 0.73 0.60 0.52 0.49 0.47 0.43 0.42 0.43 0.49 0.55 0.64 0.68 0.58 0.50 0.46 0.43 0.42", "LAK, whole hole": "0.00 0.00 0.00 0.00 0.01 0.03 0.09 0.18 0.30 0.43 0.64 0.75 0.74 0.74 0.75 0.83 0.93 0.93 0.79 0.67 0.67 0.67 0.58 0.52 0.52 0.48 0.39 0.37 0.38 0.37 0.35 0.36 0.39 0.45 0.51 0.55 0.52 0.43 0.38 0.37 0.36"}, "peaks_in_eV_(and_Mb)": {"r²SCAN, whole hole": "536.3 (0.99), 545.6 (0.58)", "r²SCAN, half a hole": "536.2 (1.14), 538.0 (0.92), 545.4 (0.68)", "LAK, whole hole": "536.2 (0.94), 545.6 (0.55)"}, "edge_eV": {"r²SCAN, whole hole": 531.91, "r²SCAN, half a hole": 531.7, "LAK, whole hole": 531.8}, "mean_energy_eV": {"r²SCAN, whole hole": 538.94, "r²SCAN, half a hole": 539.11, "LAK, whole hole": 538.88}}, "change_from_the_perfect_film_eV": {"edge": {"r²SCAN, whole hole": -0.51, "r²SCAN, half a hole": -0.57, "LAK, whole hole": -0.53}, "mean energy": {"r²SCAN, whole hole": 0.34, "r²SCAN, half a hole": 0.2, "LAK, whole hole": 0.33}}, "run_times": ["r²SCAN ground state, with core levels and field gradients, in VASP, 2 runs (149 to 150 atoms): 303 to 452 s each on 16 vCPUs (AMD EPYC, Intel Xeon).", "r²SCAN single point with a core hole, and its absorption at that density, in VASP, 2 runs (149 to 150 atoms): 1,246 to 1,313 s each on 16 vCPUs (Intel Xeon).", "r²SCAN single point with half a core hole, and its absorption at that density, in VASP, 2 runs (149 to 150 atoms): 1,194 to 1,292 s each on 16 vCPUs (AMD EPYC, Intel Xeon).", "LAK single point with a core hole, and its absorption at that density, in VASP, 2 runs (149 to 150 atoms): 1,125 to 1,274 s each on 16 vCPUs (AMD EPYC, Intel Xeon).", "LAK ground state, with core levels and field gradients, in VASP, 2 runs (149 to 150 atoms): 452 to 545 s each on 16 vCPUs (AMD EPYC, Intel Xeon)."]}